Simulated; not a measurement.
{"property": "core-level binding energies and their shifts (XPS)", "surface": "amorphous Al₂O₃ with 7.2 F per nm²", "species": "InMe3 (trimethylindium), adsorbed whole. 1 of its C is bonded to 1 Al of the surface; its In is bonded to 1 F of the surface. Within the slab 1 Al–O bond opened.", "structure_from": "r²SCAN+rVV10 in our DFT code relaxed it, after a search with a learned potential. It's the lowest structure found in which the adsorbate stays whole, but the search also met a lower product of a reaction. In that functional it lies at -1.02 eV from the clean slab and the free adsorbate.", "series": ["Core levels after adsorption of the compounds MMe3 on amorphous Al₂O₃ with 7.2 F per nm², changing the central atom M", "Core levels after adsorption of InMe3 on amorphous Al₂O₃, changing how the surface is ended"], "slab": "The slab was cut from a glass that the learned potential PET-MAD-S 1.6 quenched from the melt, and that r²SCAN+rVV10 relaxed to zero stress. Its lower part is held, and carries three split water molecules. That potential placed the water, and annealed the slab, and r²SCAN+rVV10 then chose among several forms. The top's F atoms took the places of the hydroxyls from four split water molecules. Here its cell has 36 Al, 53 O, 8 F, 15 H, In and 3 C in all, on 1.11 nm², which makes 0.90 of the added species per nm². This is one patch of 1.1 nm² of one glass, whose sites differ from each other and from other patches'. The clean face is metastable, as a rearranged form of a slab of 103 atoms lies about 1.2 eV lower in r²SCAN+rVV10.", "definition": "A binding energy is the energy that takes one electron out of that atom's core shell, with the other electrons relaxed and the nuclei held, as in the main line of an X-ray photoelectron spectrum (XPS). It counts from the clean face's vacuum level, with the substrate's own lines held where they are on the clean face, as spectra are aligned in practice. A measured spectrum counts from the sample's Fermi level, and so lies several eV lower, so it's the distances between the lines here, the substrate's included, that compare with one. A shift is this line less the other, so that a positive one is a higher binding energy. Its initial-state part is the change in the depth of the shell's Kohn–Sham level without a hole, and its final-state part is the rest, which is negative where the hole is better screened. Satellites, multiplets and vibrations are left out.", "method": "Plane-wave PAW DFT in VASP 6.6.1, in r²SCAN, HSE06 and PBEsol, all on that one structure, with a cutoff of 450 eV, real-space projectors, Gaussian smearing of 0.05 eV, the Γ point, and the Coulomb kernel cut off across the vacuum. The PAW files are Al_GW, O, F, H, In_d and C. Each energy is the difference of two self-consistent total energies, with and without the hole (ΔSCF). The hole is spherical and has no spin, and the rest of the core is frozen. The runs have no spin. The electron leaves the slab. Our own classical correction turns the thin slab, with a hole in every cell, into a thick solid with one hole. It treats the hole as a charge in a layered dielectric (after Komsa and Pasquarello, Phys. Rev. Lett. 110, 095505, 2013), whose permittivity is the slab's own answer to a field in r²SCAN. With a hole the bands' fillings are held, with few or no empty bands, so VASP's warnings of too few bands and of their order are expected. The energy is minimised until a step gains under 3 meV, or for at most 16 steps (twice, if those still gain over 30), in PBEsol from the ground state's orbitals, and then in each other functional from the last one's. That aims at the state which grows out of the ground state, though where the hole pulls an empty level down, electrons can drift into it. Charges are Bader's, from critic2, and count the hole's own. They're only a rough guide to a shift, since a hole makes its atom's basin swell, and the border between two atoms of one element moves easily. So a species' gain of Bader electrons overstates what the hole draws from the slab, most of all where its atom is bonded to the surface. A bond here is a distance within about 0.4 Å of the sum of two covalent radii.", "scale": "The calculation gives only differences, so each functional is made to match one measured line of each element, which no shift depends on: In 3d5/2 at 443.9 eV from the Fermi level in indium (as given by the X-Ray Data Booklet), with HSE06 made to match r²SCAN on InMe3 gas instead; C 1s at 290.84 eV in CH4 gas (as given by Wang and Chong, 2025); Al 2p3/2 at 72.7 eV from the Fermi level in aluminium (as given by Preobrajenski et al., 2021), with HSE06 made to match r²SCAN on AlCl3 gas instead; F 1s at 694.31 eV in HF gas (as given by Beach, 1985); O 1s at 539.9 eV in H2O gas (as given by Ozaki et al., 2016). ", "known_errors": "Our lab check was on OH, water and small molecules on oxides, half of them on TiO₂. r²SCAN missed 14 measured shifts between two lines of one element in one sample by 0.30 eV on average, or 11% of their mean size (HSE06 by 0.31 eV and PBEsol by 0.29 eV), and by 1.1 at most, and had the right sign in 14 of the 14 of 0.2 eV or more. It missed 4 distances between lines of unlike elements by 0.34 eV on average, or 0.16% (HSE06 by 0.26 eV and PBEsol by 0.53 eV), and by 0.5 at most. That met our own marks. It had no case like this one, with such a species on this sort of substrate, so these values' errors may be larger. The scale of In and Al is set in a metallic crystal, and carries over to other materials less well. On such scales r²SCAN's binding energies of gases were off from measurements by -0.1 to +0.1 eV for Sn, -1.2 to -0.3 eV for Ti, -1.1 to -0.3 eV for Cr, +0.3 to +0.4 eV for Fe and +0.2 to +0.9 eV for Co (at most 0.3%), and no other element was tested. A distance between such a line and another element's has that error too, and shifts between like compounds should be surer. On the molecules by which we chose the PAW files, r²SCAN's shifts differed on average from those of all-electron PySCF, whose whole core relaxes, by 0.04 eV for In (2%; 3 molecules; 0.08 eV in the final-state part alone), 0.05 eV for C (1%; 10 molecules; 0.03 eV in the final-state part alone), 0.15 eV for Al (6%; 6 molecules; 0.09 eV in the final-state part alone), 0.03 eV for F (3%; 8 molecules; 0.01 eV in the final-state part alone) and 0.03 eV for O (2%; 8 molecules; 0.05 eV in the final-state part alone). In tests on a few insulators and semiconductors, a line moved by 0.03 eV on average and 0.16 at most with the holes twice as far apart, at the same coverage (21 holes, in PBEsol); by 0.03 eV on average and 0.10 at most with a thicker slab (9 holes, in PBEsol); by 0.01 eV on average and 0.08 at most with a finer k-mesh (15 holes, in PBEsol); by 0.03 eV on average and 0.13 at most with a cutoff of 600 eV and exact projectors (9 holes, in r²SCAN). Between our thin slabs of one compound, the distance of the substrate's own lines from each other varies by up to about 0.4 eV (0.7 in SrTiO₃). No shift of a surface species from a free molecule was checked against measurements, and such a one also has the error of the face's vacuum level. The lines are for this coverage, and include the field of the species in the other cells. In three PBEsol tests outside metals, a quarter of the coverage moved a line by 0.14 to 0.37 eV, or 14 to 27% of the species' change to the vacuum level. A line also depends on its structure: bonds 0.02 Å shorter moved one molecule's Hf 4f by 0.22 eV.", "substrate": {"about": "Its own lines are of a hole on one atom near the clean slab's middle, which is only 5 Å under its outermost atoms, moved by their initial-state shifts to the mean of that element's atoms there.", "binding_energy_eV": {"Al 2p3/2": {"r²SCAN": 81.18, "HSE06": 81.2, "PBEsol": 80.92}, "O 1s": {"r²SCAN": 537.72, "HSE06": 537.72, "PBEsol": 537.74}}, "standard_deviation_of_those_atoms'_levels_in_r²SCAN_eV": {"Al": 0.41, "O": 0.36}, "electronic_permittivity_in_the_slab's_middle_in_r²SCAN": 2.7, "change_of_the_vacuum_level_from_the_clean_face's_in_r²SCAN_eV": -1.48}, "lines": [{"line": "In 3d5/2", "atom": "In1", "which_is": "In in InMe3, bonded to 3 C, and to F of the surface", "atoms_like_it_with_itself": 1, "bond_lengths_ang": {"C": [2.13, 2.13, 2.52], "surface F": [2.22]}, "height_over_the_clean_face's_outermost_heavy_atom_ang": 1.3, "binding_energy_eV": {"r²SCAN": 452.1, "HSE06": 452.14, "PBEsol": 451.96}, "shifts": [{"from": "free InMe3's In bonded to 3 C", "eV": {"r²SCAN": 1.6, "HSE06": 1.64, "PBEsol": 1.45}, "initial-state_part_in_r²SCAN_eV": 2.3, "final-state_part_in_r²SCAN_eV": -0.7}], "in_r²SCAN": {"bader_charge_without_and_with_the_hole_e": [1.34, 1.73], "species'_gain_of_bader_electrons_with_the_hole": 0.1, "correction_for_the_hole's_images_already_included_eV": 3.18}}, {"line": "C 1s", "atom": "C2", "which_is": "C in InMe3, bonded to 3 H and In, and to Al of the surface", "atoms_like_it_with_itself": 1, "bond_lengths_ang": {"H": [1.09, 1.1, 1.1], "In": [2.52], "surface Al": [2.03]}, "height_over_the_clean_face's_outermost_heavy_atom_ang": 0.6, "binding_energy_eV": {"r²SCAN": 290.42, "HSE06": 290.5, "PBEsol": 290.46}, "shifts": [{"from": "free InMe3's C bonded to 3 H and In", "eV": {"r²SCAN": 1.07, "HSE06": 1.1, "PBEsol": 0.98}, "initial-state_part_in_r²SCAN_eV": 1.62, "final-state_part_in_r²SCAN_eV": -0.55}], "in_r²SCAN": {"bader_charge_without_and_with_the_hole_e": [-0.72, -1.38], "species'_gain_of_bader_electrons_with_the_hole": 0.14, "correction_for_the_hole's_images_already_included_eV": 3.1}}, {"line": "C 1s", "atom": "C3", "which_is": "C in InMe3, bonded to 3 H and In", "atoms_like_it_with_itself": 2, "bond_lengths_ang": {"H": [1.09, 1.09, 1.09], "In": [2.13]}, "height_over_the_clean_face's_outermost_heavy_atom_ang": 2.5, "binding_energy_eV": {"r²SCAN": 290.66, "HSE06": 290.73, "PBEsol": 290.71}, "shifts": [{"from": "free InMe3's C bonded to 3 H and In", "eV": {"r²SCAN": 1.32, "HSE06": 1.35, "PBEsol": 1.24}, "initial-state_part_in_r²SCAN_eV": 1.96, "final-state_part_in_r²SCAN_eV": -0.64}], "in_r²SCAN": {"bader_charge_without_and_with_the_hole_e": [-0.39, -1.2], "species'_gain_of_bader_electrons_with_the_hole": 0.07, "range_of_the_like_atoms'_initial-state_shifts_from_this_one_eV": [0.0, 0.2], "correction_for_the_hole's_images_already_included_eV": 3.29}}, {"line": "Al 2p3/2", "atom": "Al4", "which_is": "surface Al bonded to 2 F and 2 O, and to C of the species", "atoms_like_it_with_itself": 1, "bond_lengths_ang": {"F": [1.75, 1.94], "O": [1.76, 1.91], "species C": [2.03]}, "height_over_the_clean_face's_outermost_heavy_atom_ang": -1.0, "binding_energy_eV": {"r²SCAN": 81.03, "HSE06": 81.02, "PBEsol": 80.75}, "shifts": [{"from": "the substrate's own line", "eV": {"r²SCAN": -0.15, "HSE06": -0.18, "PBEsol": -0.18}, "initial-state_part_in_r²SCAN_eV": -0.28, "final-state_part_in_r²SCAN_eV": 0.13}], "in_r²SCAN": {"bader_charge_without_and_with_the_hole_e": [2.48, 2.85], "correction_for_the_hole's_images_already_included_eV": 2.93}}, {"line": "F 1s", "atom": "F5", "which_is": "surface F bonded to Al, and to In of the species", "atoms_like_it_with_itself": 1, "bond_lengths_ang": {"Al": [1.75], "species In": [2.22]}, "height_over_the_clean_face's_outermost_heavy_atom_ang": -0.7, "binding_energy_eV": {"r²SCAN": 691.98, "HSE06": 691.91, "PBEsol": 691.86}, "in_r²SCAN": {"bader_charge_without_and_with_the_hole_e": [-0.84, -0.05], "correction_for_the_hole's_images_already_included_eV": 2.98}}, {"line": "O 1s", "atom": "O6", "which_is": "surface O bonded to 2 Al", "atoms_like_it_with_itself": 1, "bond_lengths_ang": {"Al": [1.7, 1.71]}, "height_over_the_clean_face's_outermost_heavy_atom_ang": -1.9, "binding_energy_eV": {"r²SCAN": 536.19, "HSE06": 536.15, "PBEsol": 536.23}, "shifts": [{"from": "the substrate's own line", "eV": {"r²SCAN": -1.53, "HSE06": -1.57, "PBEsol": -1.51}, "initial-state_part_in_r²SCAN_eV": -1.76, "final-state_part_in_r²SCAN_eV": 0.23}], "in_r²SCAN": {"bader_charge_without_and_with_the_hole_e": [-1.62, -0.88], "correction_for_the_hole's_images_already_included_eV": 2.78}}], "agreement_of_the_functionals": {"shifts_whose_sign_they_agree_on": 5, "shifts_whose_sign_they_disagree_on": 0, "their_mean_span": "0.10 eV, or 9% of the shifts' mean size"}, "clean_face's_top_atoms'_binding_energies_in_r²SCAN_eV": ["F bonded to 2 Al, 0.0 Å deep: 692.31", "F bonded to 2 Al, 1.3 Å deep: 693.33", "Al bonded to 2 F and 2 O, 1.0 Å deep: 81.18", "Al bonded to 2 F and 2 O, 2.4 Å deep: 81.94", "O bonded to 3 Al, 2.1 Å deep: 537.58", "O bonded to 3 Al, 2.3 Å deep: 538.76", "F bonded to Al, 0.5 Å deep: 690.53", "F bonded to Al, 1.5 Å deep: 691.86", "Al bonded to 2 F and 3 O, 1.5 Å deep: 81.08", "Al bonded to F and 4 O, 2.0 Å deep: 82.10", "Al bonded to 4 O and 2 F, 2.7 Å deep: 81.97", "Al bonded to 4 O, 2.9 Å deep: 80.53", "Al bonded to 4 O, 2.7 Å deep: 81.53"], "structure": {"about": "In Å, with z along the outward normal. The atoms with lines are numbered, and the rest of the species and the slab's nearest atoms follow.", "cell_ang": [[10.363, 0.0, 0.0], [-0.074, 10.699, 0.0], [0.0, 0.0, 25.0]], "atoms": ["In1 0.00 0.00 0.00", "C2 -1.95 1.40 -0.76", "C3 1.30 1.25 1.12", "Al4 -0.67 1.71 -2.32", "F5 0.65 0.60 -2.04", "O6 2.22 3.13 -3.29", "H -1.84 1.65 0.30", "H -2.65 0.58 -0.87", "H -2.51 2.28 -1.12", "H 0.80 2.20 1.31", "H 2.18 1.44 0.51", "H 1.60 0.79 2.06", "C -0.95 -1.89 -0.26", "H -1.70 -2.04 0.52", "H -1.45 -1.87 -1.23", "H -0.22 -2.69 -0.21", "Al 1.46 4.16 -2.17", "Al 3.04 2.80 -4.76", "O -1.07 3.05 -3.39", "O -1.51 0.66 -3.68", "F 0.32 3.08 -1.36", "O -1.44 -2.23 -3.69", "F 3.10 4.64 -5.07", "F -3.65 2.53 -3.39", "F -4.52 0.04 -2.73", "F 0.95 8.15 -2.61", "Al -2.18 2.13 -4.57", "O 0.90 -0.73 -4.53", "O 0.69 5.52 -3.12", "O 3.41 1.00 -4.89", "F 2.31 4.84 -0.92", "O 1.86 2.70 -6.21", "Al 1.65 5.68 -4.81", "Al -0.29 7.09 -3.37", "Al -0.89 -0.75 -4.50", "O 4.84 2.90 -5.19", "O 0.14 4.66 -5.37", "Al -1.20 4.59 -4.20", "Al -2.89 7.33 -4.07", "O -1.78 6.07 -3.43"]}, "run_times": ["the ground state of a slab in VASP, in PBEsol and then r²SCAN and then HSE06, with its answer to a field (116 atoms): 828 s on 16 vCPUs (AMD EPYC).", "a core hole of a slab in VASP, in PBEsol and then r²SCAN and then HSE06, 6 runs (116 atoms): 284 to 713 s each on 16 vCPUs (AMD EPYC, Intel Xeon)."]}